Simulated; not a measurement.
{"formula": "Ti6Ga2O", "space_group": "Fm-3m", "property": "phonon spectrum", "method": {"name": "harmonic phonons by finite displacements in r²SCAN", "program": "The DFT code for the forces and phonopy 4.13 for the interpolation, with our own scripts for the force constants and sums", "known_error": "In our tests of r²SCAN on insulators without moments, the highest optical frequency at Γ, without any longitudinal shift, was typically 1.3% from the measured one (91 crystals) and the entropy at 298 K 1.2% (62), with nine in ten within about 6 and 4%, but one soft polar mode was 30% too low."}, "notes": ["The force constants are from frozen waves at 3 distinct wavevectors, on a superlattice that is at least 11 Å across.", "The sums over the modes are given whether or not the crystal survives to each temperature, and leave out anharmonicity and thermal expansion.", "An instability between the calculated wavevectors could be missed, as could a weak one to a uniform strain.", "The Debye temperature is that of a Debye spectrum with the same mean frequency, and can lie far from the usual one, which rests on the sound waves.", "The dispersion's lines are in the reciprocal axes of the conventional cell, and run from Γ up to the wave that doubles the primitive cell. A point with * is interpolated, which is least sure for the lowest branches, and can make a real mode imaginary. Without the LO–TO splitting, its longitudinal modes may be too low at ζ = 0, and any interpolated point is less sure.", "The remaining notes are on the crystal's structure and ground state.", "In an intermetallic compound, boride, carbide or silicide of a transition metal, the gap in r²SCAN can be too wide as well as too narrow."], "caution": "Some of these results are doubtful; see the notes after them.", "structure": {"cell": {"a": 8.091}, "sites": [["Ti", "24e", 0.2597, 0, 0], ["Ga", "8c", 0.25, 0.25, 0.25], ["O", "4a", 0, 0, 0]], "relaxed_in": "r²SCAN", "starting_structure": "a calculated one from the Alexandria database"}, "values": {"has_imaginary_modes": false, "highest_frequency_cm-1": 506, "optical_frequencies_at_gamma_cm-1": [156, 156, 156, 159, 159, 159, 194, 194, 194, 241, 241, 241, 243, 243, 265, 265, 265, 275, 275, 275, 356, 497, 497, 497], "frequencies_at_zone_boundary_cm-1": {"X": [81, 136, 136, 144, 144, 164, 169, 169, 169, 178, 204, 204, 212, 216, 222, 222, 241, 260, 260, 265, 285, 285, 288, 332, 496, 496, 506], "L": [102, 102, 119, 119, 166, 166, 175, 176, 179, 179, 185, 186, 186, 195, 228, 231, 249, 249, 274, 274, 278, 300, 300, 340, 498, 502, 502]}, "dispersion_cm-1": {"(ζ, 0, 0)": {"ζ = 0": [0, 0, 0, 156, 156, 156, 159, 159, 159, 194, 194, 194, 241, 241, 241, 243, 243, 265, 265, 265, 275, 275, 275, 356, 497, 497, 497], "ζ = 1/2*": [83, 83, 115, 126, 149, 149, 164, 173, 173, 185, 193, 193, 201, 230, 245, 250, 250, 256, 256, 274, 274, 276, 289, 345, 497, 497, 502], "ζ = 1": [81, 136, 136, 144, 144, 164, 169, 169, 169, 178, 204, 204, 212, 216, 222, 222, 241, 260, 260, 265, 285, 285, 288, 332, 496, 496, 506]}, "(ζ, ζ, 0)": {"ζ = 0": [0, 0, 0, 156, 156, 156, 159, 159, 159, 194, 194, 194, 241, 241, 241, 243, 243, 265, 265, 265, 275, 275, 275, 356, 497, 497, 497], "ζ = 1/2*": [73, 111, 128, 149, 153, 160, 165, 170, 171, 178, 182, 191, 191, 210, 236, 245, 251, 252, 266, 269, 276, 293, 296, 339, 498, 500, 501], "ζ = 1": [81, 136, 136, 144, 144, 164, 169, 169, 169, 178, 204, 204, 212, 216, 222, 222, 241, 260, 260, 265, 285, 285, 288, 332, 496, 496, 506]}, "(ζ, ζ, ζ)": {"ζ = 0": [0, 0, 0, 156, 156, 156, 159, 159, 159, 194, 194, 194, 241, 241, 241, 243, 243, 265, 265, 265, 275, 275, 275, 356, 497, 497, 497], "ζ = 1/4*": [55, 55, 117, 147, 147, 158, 158, 164, 167, 193, 193, 195, 203, 203, 249, 256, 258, 258, 263, 271, 271, 283, 283, 349, 497, 499, 499], "ζ = 1/2": [102, 102, 119, 119, 166, 166, 175, 176, 179, 179, 185, 186, 186, 195, 228, 231, 249, 249, 274, 274, 278, 300, 300, 340, 498, 502, 502]}}, "density_of_states": {"bin_width_cm-1": 40, "percent_of_modes": [0, 2, 6, 15, 24, 11, 21, 7, 4, 0, 0, 0, 11]}, "mean_frequency_cm-1": 239, "mean_frequency_by_element_cm-1": {"Ti": 228, "Ga": 167, "O": 446}, "debye_temperature_of_the_mean_frequency_K": 459, "widest_gap_cm-1": 140, "branch_groups": [{"branches": 23, "range_cm-1": [0, 300], "kinetic_energy_percent": {"Ti": 71, "Ga": 26}}, {"branches": 1, "range_cm-1": [330, 356], "kinetic_energy_percent": {"Ti": 99}}, {"branches": 3, "range_cm-1": [496, 506], "kinetic_energy_percent": {"O": 81, "Ti": 19}}], "zero_point_energy_meV_per_atom": 44.5, "vibrational_free_energy_meV_per_atom": {"50 K": 44, "100 K": 42, "200 K": 30, "298 K": 8, "600 K": -99, "1000 K": -300}, "vibrational_entropy_J_per_K_mol_atoms": {"50 K": 1.2, "100 K": 6.2, "200 K": 17.1, "298 K": 25.4, "600 K": 41.7, "1000 K": 54.2}, "isochoric_heat_capacity_J_per_K_mol_atoms": {"50 K": 3.4, "100 K": 11.5, "200 K": 19.4, "298 K": 22.0, "600 K": 24.1, "1000 K": 24.6}, "isochoric_specific_heat_at_298_K_J_per_g_K": 0.448, "mean_on_site_force_constant_N_per_m": {"Ti": 166, "Ga": 121, "O": 200}, "rms_displacement_along_one_axis_at_298_K_Å": {"Ti": 0.073, "Ga": 0.072, "O": 0.074}, "rms_displacement_along_one_axis_at_0_K_Å": {"Ti": 0.042, "Ga": 0.04, "O": 0.053}}, "ground_state": {"method": "r²SCAN", "program": "dft", "energy_above_hull_meV_per_atom": 27, "magnetic_order": "none"}, "notes_on_the_results": {"notes": ["With so small a gap the electrons are smeared by 0.15 eV, as a metal's are, which can put some of them across it.", "The band gap in r²SCAN is too small for Born charges, so the LO–TO splitting is left out near Γ, and the top of each band of modes may be too low. So may the highest frequency, and any gap between the bands may be too wide or not be real.", "The zone's boundary is listed only where a wave doubles the cell. The softest mode there has 100% of its kinetic energy on Ti, and moves the atoms mostly across the wavevector. Ti moves furthest."]}, "run_times": {"this_property": ["r²SCAN single point (9 atoms, 864 k-points): 18 s on 4 vCPUs (Intel Xeon).", "r²SCAN single point, 11 runs: from 17 s (9 atoms, 864 k-points) to 2.0 min (18 atoms, 432 k-points) on 16 vCPUs, summing to 10 min.", "phonopy, phonon spectrum and thermal properties from given force constants (9 atoms): 2 s on 4 vCPUs (Intel Xeon).", "phonopy, phonon density of states from given force constants (9 atoms): 2 s on 4 vCPUs (Intel Xeon).", "phonopy, phonon dispersion from given force constants (9 atoms): 1 s on 4 vCPUs (Intel Xeon).", "Together these used 2.7 vCPU-hours."]}}